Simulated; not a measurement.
{"formula": "Hf3ZrO8", "space_group": "P1", "property": "Pockels effect", "method": {"name": "r²SCAN perturbation theory for χ⁽²⁾, the Raman tensors, the Born charges and the vibrations at Γ, in a clamped cell at 0 K and at low optical frequency", "program": "The DFT code, with our own scripts for combining those by Veithen, Gonze and Ghosez's formula", "known_error": "In our tests on ten bulk crystals with gaps over 1.5 eV in r²SCAN, a main entry was typically 16% from the measured one and 0.6 to 1.3 times it, but three or four times off against films of AlN and GaN, and other entries were rougher."}, "notes": ["r is in Voigt's notation, with x, y and z along a, b and c. Symmetry gives the entries that aren't listed, and all change sign in the inverted crystal.", "Each largest value is over all polarisations of the light and directions of the field. The field's sense, which isn't given, is the one that makes r positive, and its parts' signs follow that.", "A field E changes the refractive index n by −n³rE/2.", "The electrons' and the ions' parts are given for the six largest entries only.", "The values leave out spin–orbit coupling.", "The remaining notes are on the crystal's structure and ground state.", "The gap in r²SCAN is typically 20 to 30% too narrow, by our tests."], "values": {"largest_r_pm_per_V": 7.11, "largest_n3r_pm_per_V": 72.4, "largest_n3r_over_the_permittivity_along_the_field_pm_per_V": 3.11, "of_the_largest_r": {"light_polarised": "along c", "field": "at θ = 88° from z and φ = 89° from x", "electrons_part_pm_per_V": 0.84, "ions_part_pm_per_V": 6.27, "clamped_permittivity_along_the_field": 23.2, "vibrations_that_give_most": [{"frequency_cm-1": 123, "part_pm_per_V": 1.77, "kinetic_energy": "63% on Hf and 32% on O"}, {"frequency_cm-1": 312, "part_pm_per_V": 1.6, "kinetic_energy": "81% on O and 13% on Hf"}, {"frequency_cm-1": 338, "part_pm_per_V": 0.76, "kinetic_energy": "76% on O, 12% on Zr and 12% on Hf"}]}, "r_pm_per_V": {"r32": -7.11, "r22": 6.75, "r12": -2.41, "r43": -1.93, "r61": -1.22, "r33": -0.27, "r11": -0.24, "r13": 0.23, "r63": -0.17, "r51": 0.16, "r21": -0.13, "r41": -0.12, "r62": 0.12, "r31": -0.1, "r52": -0.08, "r23": -0.03, "r42": -0.02, "r53": 0.01}, "electrons_parts_pm_per_V": {"r32": -0.84, "r22": 1.35, "r12": -0.45, "r43": -0.84, "r61": -0.47, "r33": -0.03}, "ions_parts_pm_per_V": {"r32": -6.26, "r22": 5.41, "r12": -1.96, "r43": -1.09, "r61": -0.75, "r33": -0.24}, "refractive_indices_for_light_polarised": {"at θ = 5° from z and φ = 101° from x": 2.167, "at θ = 85° from z and φ = −93° from x": 2.173, "at θ = 89° from z and φ = −2° from x": 2.223}}, "structure": {"cell": {"a": 5.041, "b": 5.069, "c": 5.256, "alpha": 90.09, "beta": 90.01, "gamma": 90.15}, "sites": [["Hf", "1a", 0, 0, 0], ["Hf", "1a", 0, 0.5007, 0.4353], ["Hf", "1a", 0.5346, 0.5004, 0.9356], ["Zr", "1a", 0.5329, 0.0008, 0.4989], ["O", "1a", 0.1954, 0.1417, 0.3358], ["O", "1a", 0.2008, 0.6429, 0.1035], ["O", "1a", 0.3369, 0.1406, 0.8374], ["O", "1a", 0.3373, 0.6371, 0.6027], ["O", "1a", 0.7301, 0.2514, 0.1981], ["O", "1a", 0.7312, 0.7498, 0.2353], ["O", "1a", 0.8069, 0.2504, 0.7001], ["O", "1a", 0.8076, 0.7491, 0.7367]], "relaxed_in": "r²SCAN", "starting_structure": "an ordered model of a disordered alloy, made by putting other elements into a structure from the Materials Project or the Crystallography Open Database and relaxing it with the learned potential PET-OMat"}, "ground_state": {"method": "r²SCAN", "program": "dft", "energy_above_hull_meV_per_atom": 20, "magnetic_order": "none"}, "notes_on_the_results": {"notes": ["The electrons' response keeps r²SCAN's own gap, which is about 4.7 eV on its k-mesh, though a mesh can miss the band edges. The cell is clamped, as above its acoustic resonances, so the part that a piezoelectric strain adds is left out.", "The product n³r is largest for about the same light and field as r.", "The ratio of n³r to the clamped permittivity along the field is largest for about the same light and field as r."]}, "run_times": {"this_property": ["r²SCAN DFPT Raman tensors and χ⁽²⁾ with their ground state (12 atoms, 3×3×3 k-mesh, 4×4×4 k-mesh for the density and further k-points of its own for the field's response): 79 s on 16 vCPUs (AMD EPYC).", "r²SCAN DFPT Γ-point phonons, permittivity and Born charges with their ground state (12 atoms, 90 k-points, 90-point k-mesh for the density and further k-points of its own for the field's response): 76 s on 16 vCPUs (Intel Xeon).", "Together these used 41 vCPU-minutes."]}}